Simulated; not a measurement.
{"reaction": "[Bi(H₂O)₈]³⁺ + Br⁻ ⇌ [BiBr(H₂O)₇]²⁺ + H₂O", "what": "Binding of Br⁻, to give Bi(III) with 1 × bromide, at a net charge of +2", "ligand": {"name": "bromide", "as_a_neutral_molecule": "HBr", "SMILES_without_its_movable_protons,_and_with_its_donors_numbered": "[Br-:1]"}, "about": "An equilibrium in water at 25 °C and infinite dilution, of the sort that decides what wet etches, cleans and polishes dissolve and keep in solution. A complex here has one central atom, and is given in its lowest form found, with whatever number of bound waters that has. Ions and ligands are crossed to fill series, so many of these species would really precipitate, polymerise or react further, or form too slowly to be seen, and none of that is considered.", "series": ["Binding of Br⁻, to give M(III) with 1 × bromide, at a net charge of +2", "Binding of L, with a charge of −1, to give Bi(III) with 1 × L, at a net charge of +2", "Binding of Br⁻, to give Bi(III) with n × bromide, at a net charge of +3 − n"], "method": {"solvent": "There are two models of the water, both inside a continuum. The fuller one gives each solute 12 explicit outer waters, beyond any that are bound to its centre. The other has no outer waters. The continuum has no hydrogen bonds, and hydrates small or highly charged ions too weakly, so without outer waters a reaction that neutralises charge is often too favourable by many powers of ten.", "structures": "The learned potential OrbMol-v2, with a cheap continuum and corrections from DFT, searched the number of bound waters, the donors, the protons' places, the shape and the conformation. The lowest forms were then relaxed in B3LYP-D4 by PySCF, in C-PCM water with SMD's radii, with def2-SVP on H to F, def2-TZVP on heavier atoms (less the main groups' f functions), and diffuse functions on N, chalcogens and halogens. They were ranked by their free energy in ωB97M-V, the main method, less 8 kJ/mol for each bound water, which is our estimate of its gain from outer waters. The lowest was given outer waters, as were any close second and any likely form with one or two more bound waters, which may last only among outer ones. The lowest of those was then taken, by that method and the potential's vibrations, or by DFT's own where those were in doubt. It's used in every method. The model with no outer waters uses the form from which that cluster was begun, which needn't be its own lowest. Except under its clusters, a species is described below as it is with no outer waters.", "outer_waters": "The learned potential searched about 250 arrangements of the outer waters on that form, and B3LYP-D4 relaxed the whole of the likeliest cluster in which the solute keeps its protons and ligands. Its vibrations are from one-sided differences of DFT's forces, less the potential's estimate of their anharmonic error. A solute X has the chemical potential of X(H₂O)₁₂, less that of (H₂O)₁₂ at a twelfth of the liquid's concentration. One minimum so stands for the liquid's many arrangements. Bound waters may come off as it relaxes, which leaves more than 12 outer ones, and those further ones are subtracted at water's own chemical potential. The solute's conformation isn't searched again among the waters, so it may keep an inner hydrogen bond that they would really open. A free ligand, or an ion with only water's ligands, usually has the mean of two or three independent searches. Any CCSD(T) value with outer waters is ωB97M-V's, plus what CCSD(T) changes in the reaction without them, in which each proton is for this counted as H₃O⁺ less H₂O. There is none if a species has another form among the waters.", "free_energies": "All methods share the terms for nuclear motion: a rigid rotor with B3LYP-D4's unscaled harmonic vibrations, from differences of its forces, with Grimme's free-rotor entropy for modes under about 100 cm⁻¹. Small imaginary wavenumbers, which waters' nearly free turns often give, count as real. The terms include the spin's multiplicity and the symmetry number, which for a complex and its clusters is that of its donors on the nearest ideal polyhedron, halved if it's chiral and its ligand isn't. A linear complex has the whole molecule's, if that is larger. Other forms, conformers and orbital degeneracy aren't counted. Solutes are at 1 mol/L, and water is the pure liquid.", "energies": "Final energies are single points by PySCF, in the def2-TZVPD basis with density fitting, in SMD's continuum of water at 25 °C, with SMD18's radii for Br and I and at least 2 Å for each metal. Elements past Kr have def2's scalar-relativistic core potentials, and there is no other relativity, no spin–orbit coupling and no counterpoise correction. The second continuum is C-PCM, with 1.2 times the van der Waals radii (1.32 Å for H, and at least 2.4 Å for metals) and no surface tensions. The values in a vacuum are on the same structures. There most ions with two or more negative charges don't bind their last electrons, which only the basis holds in. CCSD(T) is a composite estimate of its basis limit in a vacuum, with ωB97M-V's solvation energy added: Hartree–Fock in quadruple zeta, MP2's correlation extrapolated from triple and quadruple zeta (both by PySCF), and Psi4's DLPNO-CCSD(T) less its local MP2 in triple zeta, with its normal cut-offs, but for a tight one on pairs and looser ones on triples. The bases are jun-cc-pV(n+d)Z for H, B to F and Al to Cl, cc-pwCVnZ for the d block, and aug-cc-pwCVnZ less its highest diffuse shell for the heavier p block, with core potentials from Cu on. The d block's outer cores and the heavier p block's d shells are correlated, and other cores are frozen. On 14 small reactions of ours, the local approximation was 0.014 eV (0.6% of their mean size) from canonical CCSD(T) on average, and at most 0.04 eV (3%), and bound every complex a little too weakly.", "water": "With outer waters, a water molecule's chemical potential is the step from (H₂O)₁₂ to (H₂O)₁₃, by the means of about 16 searches of each. Without them, it's that of one molecule in the continuum, at 55.34 mol/L.", "properties": "Charges, spins and Wiberg's bond orders are of ωB97M-V's orbitals in SMD, in intrinsic atomic orbitals that are built on the free atoms' Hartree–Fock orbitals. The frontier levels are that calculation's too, where the lowest empty one is often a diffuse state, and the dipole is about the centre of mass.", "tests": "Of 464 species that were searched again with twice the starts, 13 came out over 14 kJ/mol lower with outer waters, which is 2.5 powers of ten in a constant, and 13 as much higher. The largest fall was 25 kJ/mol. Of 925 searches of outer waters on ions that had several, 1 ended over 25 kJ/mol above their middle one, or the lower of two. Such a stray is left out, but wouldn't be noticed in a complex with a ligand, which nearly always has only one. In 189 reactions with no outer waters, ωB97M-V/def2-QZVPPD was 2.9 kJ/mol from the main method on average (4.2% of their free energies' mean size). In 189 reactions with no outer waters, ωB97M-V by Psi4 was 0.9 kJ/mol from the main method on average (1.3% of their free energies' mean size).", "runs": "The runs below include those on rival forms, whose warnings needn't apply to the forms that are used."}, "results": [{"model": "with 12 outer waters", "equation": "[Bi(H₂O)₈]³⁺ + Br⁻ ⇌ [BiBr(H₂O)₇]²⁺ + H₂O", "known_error": "Against 553 binding constants that were measured, or follow from measured constants, ωB97M-V's values with 12 outer waters were 2.5 powers of ten off on average (50% of their mean size), with a mean error of +1.8. The other methods' average misses were: PBE0-D3(BJ) 3.3, r²SCAN-D4 2.9, CCSD(T) 2.5 (on 131). Between like-charged cases that differ only in the ion or the ligand, the 2741 changes were off by 67% of their measured mean size, and 92% of the 1754 of a power of ten or more had the right sign. Within one oxidation state, the 2708 changes were off by 67% of their measured mean size, and 92% of the 1736 of a power of ten or more had the right sign. The check of ωB97M-V, whose marks were 2 powers of ten, 50% and 85%, was missed. For the 270 with a ligand that we class, like this one, as binding by one donor, the mean error was +0.3, with a standard deviation of 1.9. For the 51 with this case's charges, the mean error was +0.3, with a standard deviation of 2.1. For the 3 with this ion, the mean error was +3.4. For the 9 with this ligand, the mean error was −0.7, with a standard deviation of 1.3.", "scatter": "Independent searches of one solute's outer waters scatter by about 6 kJ/mol, which here is a standard deviation of about 1.4 in the value.", "log₁₀ K of binding": {"ωB97M-V": -0.7, "PBE0-D3(BJ)": 0.4, "r²SCAN-D4": -0.5, "CCSD(T)": 2.0}, "agreement": "The 4 methods differ in sign, and span 2.7. They share the structures and the model of the water, whose errors aren't in that spread."}, {"model": "with no outer waters", "equation": "[Bi(H₂O)₈]³⁺ + Br⁻ ⇌ [BiBr(H₂O)₇]²⁺ + H₂O", "known_error": "Against 553 binding constants that were measured, or follow from measured constants, ωB97M-V's values with no outer waters were 9.3 powers of ten off on average (185% of their mean size), with a mean error of +9.3. The other methods' average misses were: PBE0-D3(BJ) 10.0, r²SCAN-D4 10.1, LC-ωPBE-D3(BJ) 10.4, CCSD(T) 9.1 (on 188). Between like-charged cases that differ only in the ion or the ligand, the 2741 changes were off by 121% of their measured mean size, and 93% of the 1754 of a power of ten or more had the right sign. Within one oxidation state, the 2708 changes were off by 120% of their measured mean size, and 93% of the 1736 of a power of ten or more had the right sign. The check of ωB97M-V, whose marks were 2 powers of ten, 50% and 85%, was missed. For the 270 with a ligand that we class, like this one, as binding by one donor, the mean error was +6.9, with a standard deviation of 5.1. For the 51 with this case's charges, the mean error was +10.5, with a standard deviation of 5.4. For the 3 with this ion, the mean error was +9.9. For the 9 with this ligand, the mean error was +8.0, with a standard deviation of 1.6.", "log₁₀ K of binding": {"ωB97M-V": 8.7, "PBE0-D3(BJ)": 10.0, "r²SCAN-D4": 9.5, "LC-ωPBE-D3(BJ)": 9.1, "CCSD(T)": 11.4}, "agreement": "The 5 methods agree in sign, and span 2.7, or 31% of ωB97M-V's value. They share the structures and the model of the water, whose errors aren't in that spread.", "in_another_continuum": {"ωB97M-V in C-PCM": 11.9}}], "free_energy's_parts_kJ_per_mol": {"ωB97M-V energy in a vacuum": -1193.5, "ωB97M-V SMD solvation": 1152.0, "B3LYP-D4 nuclear motion, with spin and symmetry": -8.2, "total with no outer waters": -49.7, "ωB97M-V change to the model with outer waters": 53.7, "total with 12 outer waters": 3.9}, "second_search": {"about": "The species were searched again, with twice the starts and other random numbers, and their outer waters once more. The record's other values are the first search's.", "equation": "[Bi(H₂O)₇]³⁺ + Br⁻ ⇌ [BiBr(H₂O)₇]²⁺", "ωB97M-V's log₁₀ K of binding": {"with 12 outer waters": 3.3, "with no outer waters": 10.1}, "ωB97M-V_free_energy_above_the_first_search's_form_with_no_outer_waters_kJ_per_mol": {"[Bi(H₂O)₈]³⁺": 12.6, "Br⁻": 0.0, "[BiBr(H₂O)₇]²⁺": 4.4}}, "species": [{"species": "[Bi(H₂O)₈]³⁺", "spin": "singlet", "coordination_number": 8, "shape": "square antiprismatic", "bonds_to_the_centre": [{"donor": "H₂O", "B3LYP-D4_lengths_Å": [2.504, 2.509, 2.511, 2.514, 2.514, 2.516, 2.525, 2.53], "ωB97M-V_bond_orders": [0.24, 0.24, 0.23, 0.23, 0.23, 0.23, 0.23, 0.23]}], "ωB97M-V_charges_e": {"Bi": 1.86, "H₂O, on average": 0.14}, "most_positive_proton": {"on": "O", "ωB97M-V_charge_e": 0.435, "B3LYP-D4_bond_length_Å": 0.972}, "ωB97M-V_levels_eV": {"highest filled": -11.112, "lowest empty": 0.342}, "ωB97M-V_dipole_D": 4.78, "ωB97M-V_SMD_solvation_energy_kJ_per_mol": -1848.2, "CCSD_T1_diagnostic": 0.0111, "B3LYP-D4_zero_point_energy_kJ_per_mol": 506.8, "B3LYP-D4_symmetric_stretch_of_the_bonds_to_the_centre_cm⁻¹": 307, "symmetry_number": 8, "searched": {"relaxations by the learned potential": 264, "constitutions ranked by DFT": 14, "forms that DFT began to relax": 6}, "other_forms": [{"form": "[Bi(H₂O)₉]³⁺", "spin": "singlet", "shape": "tricapped trigonal prismatic", "donors": {"H₂O": 9}, "free_energy_above_it_with_no_outer_waters_kJ_per_mol": {"ωB97M-V": 1.1, "PBE0-D3(BJ)": 6.5, "r²SCAN-D4": 0.2, "LC-ωPBE-D3(BJ)": 7.2}}, {"form": "[Bi(H₂O)₇]³⁺", "spin": "singlet", "shape": "capped trigonal prismatic", "donors": {"H₂O": 7}, "free_energy_above_it_with_no_outer_waters_kJ_per_mol": {"ωB97M-V": 16.7, "PBE0-D3(BJ)": 12.4, "r²SCAN-D4": 18.5, "LC-ωPBE-D3(BJ)": 12.3}}], "forms_compared_with_outer_waters": {"about": "Each is from its own search, and as DFT left it. Their free energies are by ωB97M-V and the learned potential's vibrations, and are unsure by about 10 kJ/mol. ", "forms": [{"form": "[Bi(H₂O)₈]³⁺", "spin": "singlet", "shape": "square antiprismatic", "donors": {"H₂O": 8}, "free_energy_kJ_per_mol": 0}, {"form": "[Bi(H₂O)₈]³⁺", "spin": "singlet", "shape": "dodecahedral", "donors": {"H₂O": 8}, "free_energy_kJ_per_mol": 7}]}, "its_clusters_with_outer_waters": [{"hydrogen_bonds_given_to_the_outer_waters": 15, "hydrogen_bonds_taken_from_them": 6, "ωB97M-V_charge_on_them_e": 0.73, "B3LYP-D4_bonds_to_the_centre_Å": {"H₂O": [2.469, 2.471, 2.498, 2.564, 2.564, 2.583, 2.588, 2.599]}, "ωB97M-V_chemical_potential_less_that_with_no_outer_waters_kJ_per_mol": -25.7}, {"hydrogen_bonds_given_to_the_outer_waters": 16, "hydrogen_bonds_taken_from_them": 6, "ωB97M-V_charge_on_them_e": 0.73, "B3LYP-D4_bonds_to_the_centre_Å": {"H₂O": [2.464, 2.497, 2.508, 2.54, 2.566, 2.571, 2.582, 2.61]}, "ωB97M-V_chemical_potential_less_that_with_no_outer_waters_kJ_per_mol": -30.3}]}, {"species": "Br⁻", "spin": "singlet", "ωB97M-V_most_negative_donor's_charge_e": -1.0, "ωB97M-V_levels_eV": {"highest filled": -8.432, "lowest empty": 1.622}, "ωB97M-V_dipole_D": 0.0, "ωB97M-V_SMD_solvation_energy_kJ_per_mol": -253.0, "CCSD_T1_diagnostic": 0.0053, "B3LYP-D4_zero_point_energy_kJ_per_mol": 0.0, "symmetry_number": 1, "its_clusters_with_outer_waters": [{"hydrogen_bonds_given_to_the_outer_waters": 0, "hydrogen_bonds_taken_from_them": 4, "ωB97M-V_charge_on_them_e": -0.25, "ωB97M-V_chemical_potential_less_that_with_no_outer_waters_kJ_per_mol": -22.8}, {"hydrogen_bonds_given_to_the_outer_waters": 0, "hydrogen_bonds_taken_from_them": 5, "ωB97M-V_charge_on_them_e": -0.27, "ωB97M-V_chemical_potential_less_that_with_no_outer_waters_kJ_per_mol": -19.4}, {"hydrogen_bonds_given_to_the_outer_waters": 0, "hydrogen_bonds_taken_from_them": 4, "ωB97M-V_charge_on_them_e": -0.24, "ωB97M-V_chemical_potential_less_that_with_no_outer_waters_kJ_per_mol": -23.0}]}, {"species": "[BiBr(H₂O)₇]²⁺", "spin": "singlet", "coordination_number": 8, "shape": "dodecahedral", "bonds_to_the_centre": [{"donor": "Br", "B3LYP-D4_lengths_Å": [2.789], "ωB97M-V_bond_orders": [0.64]}, {"donor": "H₂O", "B3LYP-D4_lengths_Å": [2.508, 2.509, 2.535, 2.557, 2.56, 2.673, 2.676], "ωB97M-V_bond_orders": [0.24, 0.24, 0.22, 0.21, 0.21, 0.15, 0.15]}], "ωB97M-V_charges_e": {"Bi": 1.68, "Br": -0.56, "H₂O, on average": 0.13}, "most_positive_proton": {"on": "O", "ωB97M-V_charge_e": 0.434, "B3LYP-D4_bond_length_Å": 0.972}, "ωB97M-V_levels_eV": {"highest filled": -10.104, "lowest empty": 0.308}, "ωB97M-V_dipole_D": 13.88, "ωB97M-V_SMD_solvation_energy_kJ_per_mol": -918.4, "CCSD_T1_diagnostic": 0.0105, "B3LYP-D4_zero_point_energy_kJ_per_mol": 443.6, "symmetry_number": 1, "searched": {"relaxations by the learned potential": 132, "constitutions ranked by DFT": 6, "forms that DFT began to relax": 6}, "other_forms": [{"form": "[BiBr(H₂O)₆]²⁺", "spin": "singlet", "shape": "pentagonal bipyramidal", "donors": {"Br": 1, "H₂O": 6}, "free_energy_above_it_with_no_outer_waters_kJ_per_mol": {"ωB97M-V": 7.9, "PBE0-D3(BJ)": 4.6, "r²SCAN-D4": 8.9, "LC-ωPBE-D3(BJ)": 4.2}}, {"form": "[BiBr(H₂O)₅]²⁺", "spin": "singlet", "shape": "pentagonal pyramidal", "donors": {"Br": 1, "H₂O": 5}, "free_energy_above_it_with_no_outer_waters_kJ_per_mol": {"ωB97M-V": 9.1, "PBE0-D3(BJ)": 8.5, "r²SCAN-D4": 15.2, "LC-ωPBE-D3(BJ)": 3.3}}], "B3LYP-D4_harmonic_wavenumbers_cm⁻¹": "55i 20 44 50 57 66 73 76 82 91 98 108 112 116 131 133 147 153 163 172 180 188 191 196 207 233 238 283 370 406 424 428 437 442 447 449 477 532 542 553 568 579 1554 1557 1558 1570 1572 1572 1577 3722 3734 3735 3736 3736 3748 3751 3809 3812 3813 3815 3817 3826 3830", "B3LYP-D4_atoms_Å": "Bi 0.000 0.000 0.000; Br -1.703 -2.205 -0.133; O 1.065 -0.787 2.130; O 2.544 0.817 -0.149; O -1.491 0.662 1.969; O 1.658 -1.819 -0.606; O 0.426 0.275 -2.457; O 0.012 2.660 0.260; O -2.034 1.045 -1.150; H 1.530 -1.634 2.024; H -2.335 0.182 2.020; H -2.128 1.968 -0.860; H -0.408 0.356 -2.950; H 1.425 -2.357 -1.382; H 2.877 1.019 0.741; H 0.604 2.911 0.987; H 2.591 1.660 -0.629; H 2.482 -1.358 -0.842; H -1.738 1.599 1.886; H 0.420 -0.926 2.844; H 0.893 -0.483 -2.847; H 0.416 3.055 -0.531; H -2.881 0.620 -0.930", "its_clusters_with_outer_waters": [{"hydrogen_bonds_given_to_the_outer_waters": 13, "hydrogen_bonds_taken_from_them": 8, "ωB97M-V_charge_on_them_e": 0.51, "B3LYP-D4_bonds_to_the_centre_Å": {"Br": [2.952], "H₂O": [2.484, 2.542, 2.55, 2.568, 2.578, 2.61, 2.661]}, "ωB97M-V_chemical_potential_less_that_with_no_outer_waters_kJ_per_mol": -5.1}], "the_first_cluster's_B3LYP-D4_atoms_Å": "Bi 0.000 0.000 0.000; Br -2.243 -1.815 0.625; O 1.177 -0.609 2.101; O 2.485 0.387 -0.697; O -1.508 1.041 1.930; O 0.876 -2.391 -0.400; O 0.233 -0.365 -2.513; O 0.608 2.448 0.485; O -1.696 1.442 -1.227; H 1.147 -1.590 2.278; H -2.275 0.446 1.989; H -2.014 2.159 -0.628; H -0.536 -0.863 -2.900; H 0.218 -2.905 -0.950; H 3.032 0.470 0.123; H 1.173 2.536 1.303; H 2.500 1.275 -1.131; H 1.666 -2.331 -0.983; H -1.850 1.914 1.604; H 0.835 -0.135 2.903; H 1.032 -0.910 -2.682; H 1.172 2.752 -0.267; H -2.489 0.933 -1.525; O -3.107 5.779 1.237; H -2.982 6.444 0.541; H -2.759 6.200 2.040; O 0.009 2.248 -3.365; H -0.714 2.308 -2.709; H 0.221 1.290 -3.298; O 3.635 0.494 1.755; H 4.436 0.019 2.024; H 2.869 -0.070 2.019; O 0.218 1.049 3.999; H -0.100 0.830 4.887; H -0.577 1.140 3.421; O -1.900 -1.703 -3.451; H -2.064 -1.737 -4.405; H -2.662 -1.221 -3.050; O -3.692 -0.288 -1.946; H -3.678 -0.823 -1.127; H -4.623 -0.072 -2.114; O 1.239 -3.276 2.152; H 0.443 -3.723 2.478; H 1.096 -3.164 1.181; O 2.113 2.658 2.716; H 2.812 2.008 2.493; H 1.518 2.172 3.328; O 2.689 -1.707 -2.335; H 3.487 -1.982 -2.810; H 2.920 -0.906 -1.806; O -0.770 -3.787 -2.018; H -1.462 -4.215 -1.492; H -1.244 -3.108 -2.551; O -1.967 3.349 0.674; H -2.334 4.244 0.875; H -0.989 3.414 0.631; O 2.086 2.868 -1.760; H 1.375 2.767 -2.447; H 2.663 3.593 -2.040"}], "run_times": ["a search by a learned potential (OrbMol-v2, with a cheap continuum), with single points by B3LYP-D4 in C-PCM water in PySCF, 2 runs (3 to 28 atoms): 18 to 416 s each on 8 vCPUs (AMD EPYC).", "relaxation of the likeliest forms by B3LYP-D4 in C-PCM water, in PySCF, 4 runs (23 to 28 atoms): 844 to 1,279 s each on 8 vCPUs (AMD EPYC, Intel Xeon).", "a search by a learned potential (OrbMol-v2, with a cheap continuum), with single points and forces by B3LYP-D4 in C-PCM water in PySCF, 2 runs (23 to 28 atoms): 355 to 463 s each on 8 vCPUs (AMD EPYC).", "relaxation of the likeliest forms by B3LYP-D4 in C-PCM water, in PySCF (3 atoms): 17 s on 4 vCPUs (AMD EPYC).", "vibrations by B3LYP-D4 in C-PCM water, in PySCF (3 atoms): 5 s on 4 vCPUs (AMD EPYC).", "def2-TZVPD single points in PySCF, in four functionals in SMD water, and in ωB97M-V also in C-PCM and a vacuum, 18 runs (1 to 28 atoms): 11 to 1,254 s each on 4 vCPUs (AMD EPYC, Intel Xeon).", "vibrations by B3LYP-D4 in C-PCM water, in PySCF, 11 runs (17 to 28 atoms): 248 to 879 s each on 16 vCPUs (AMD EPYC, Intel Xeon).", "a search of outer waters by a learned potential (OrbMol-v2, with a cheap continuum), 13 runs (37 to 64 atoms): 426 to 1,620 s each on 32 vCPUs (AMD EPYC, Intel Xeon).", "relaxation with outer waters by B3LYP-D4 in C-PCM water, in PySCF, 13 runs (37 to 64 atoms): 309 to 2,072 s each on 16 vCPUs (AMD EPYC, Intel Xeon).", "def2-TZVPD single points in PySCF, in three functionals in SMD water, 8 runs (58 to 64 atoms): 721 to 1,068 s each on 32 vCPUs (AMD EPYC, Intel Xeon).", "vibrations with outer waters by B3LYP-D4 in C-PCM water, in PySCF, 18 runs (37 to 61 atoms): 790 to 4,646 s each on 32 vCPUs (AMD EPYC, Intel Xeon).", "single point by B3LYP-D4 in C-PCM water, in PySCF (1 atoms): 13 s on 4 vCPUs (AMD EPYC).", "def2-TZVPD single points in PySCF, in three functionals in SMD water, 4 runs (37 atoms): 606 to 923 s each on 8 vCPUs (AMD EPYC, Intel Xeon).", "a search by a learned potential (OrbMol-v2, with a cheap continuum), with single points and forces by B3LYP-D4 in C-PCM water in PySCF, 2 runs (23 to 28 atoms): 240 to 564 s each on 16 vCPUs (AMD EPYC).", "def2-TZVPD single points in PySCF, in three functionals in SMD water (53 atoms): 1,445 s on 16 vCPUs (Intel Xeon)."]}